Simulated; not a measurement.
{"fragment": "acac", "formula": "C5H7O2", "abbreviations": {"acac": "acetylacetonate, C5H7O2"}, "face": "IrSi(011)", "about": "Part of a network of reactions for the thermal atomic layer deposition of IrSi on itself. The slab was cut from the crystal at rev-vdW-DF2's lattice (a = 5.556, b = 3.295, c = 6.265 Å), and is 7.4 Å thick, with its lowest 50% of atoms held and Si outermost. In rev-vdW-DF2 it had the lowest surface energy, by only 1 to 3%, of 38 endings of 9 low-index faces that aren't polar, each in its smallest cell, at chemical potentials midway between those of the film's equilibria with its two neighbouring solids. In rev-vdW-DF2's tests of this slab with Cl, CO and an adatom, a finer k-mesh than the energies' moved an energy of adsorption by up to 0.03 eV (1.6%), and more held layers by 0.07 eV (4.1%), where the percentages are of those energies' mean size.", "method": "Plane-wave PAW DFT. rev-vdW-DF2 made the structures and vibrations, from starts that learned potentials proposed, and r²SCAN+rVV10, optB88-vdW and RPBE are single points on those structures. optB88-vdW is close kin to rev-vdW-DF2, so their agreement shows little, and RPBE has no dispersion, so it binds large fragments too weakly. A star marks what is adsorbed. Each fragment is alone in its cell on a clean face, where a film that grows is crowded and rough. Energies are electronic, with no zero-point energy unless they say so. The slab is Ir48Si48, with its lowest 48 atoms held, in a cell of 1.57 nm² by 25 Å, with a dipole correction. Its k-mesh is 2×2 shifted for structures and 2×2 shifted for energies, which are extrapolated from a Gaussian smearing of 0.2 eV. Each energy had a search for lower electronic states. rev-vdW-DF2's also tested for a magnet, and the other methods have spin only where it found one. Free molecules and solids were relaxed in rev-vdW-DF2 too, in cells and meshes of their own, and each method has one cutoff for them and the slab. Atoms count as bonded within 1.22 times the sum of their covalent radii plus 0.1 Å, and hollows of different stacking aren't told apart. Wavenumbers are with the slab held still, so by the reduced mass the stretch of a bond to one of its atoms is too low, by up to about half where that atom is much the lighter.", "search": "The learned potential PET-MAD relaxed 112 starts, which were made by docking it at random sites. It then tried 96 changes to the lowest. Another learned potential relaxed 144 more starts. DFT relaxed 5 of the proposed structures.", "known_errors": ["Against 9 binding energies of H, O and small molecules on Ru, Rh and Ir, derived from measurements, the mean absolute error was 0.33 eV (29% of the mean size) in rev-vdW-DF2, 0.49 (43%) in r²SCAN+rVV10, 0.33 (29%) in optB88-vdW and 0.29 (25%) in RPBE. In rev-vdW-DF2, all of them were too strong. RPBE's error is mostly that of NH₃ and two alkanes, which it binds too weakly or not at all. In rev-vdW-DF2, 7 differences between them of over 0.2 eV (0.61 on average) were 25% off, and 100% had the right sign. So rev-vdW-DF2 missed our pass mark (0.2 eV and 25%, with differences under 50% off and 85% right in sign). Trends between faces are barely tested. No measured case had a halogen, a precursor or a large ligand, or was on Mo or a compound.", "A random 75 early fragments were searched again, about three times as hard and from another seed. In rev-vdW-DF2 that found a state over 0.1 eV lower (3% of a mean formation energy) in 6 of them, by at most 0.8 eV. The larger ones among them had had about 50 to 65 starts on PET-MAD, where later ones have 112."], "formation_energy_eV": {"reaction": "5 CH4(g) + 2 H2O(g) → acac* + 8.5 H2(g)", "rev-vdW-DF2": 3.46, "r²SCAN+rVV10": 3.76, "optB88-vdW": 3.43, "RPBE": 5.89, "range": "2.46 eV, 59% of their mean size (0.33 eV without RPBE)", "signs": "agree"}, "in_rev-vdW-DF2": {"bonded": "C to 1 Ir (×3); O to 1 Si (×2)", "bonds_to_the_slab_Å": {"C5–Ir(s)": [2.18], "O6–Si(s)": [1.69], "C7–Ir(s)": [2.3], "C9–Ir(s)": [2.42], "O14–Si(s)": [1.72]}, "own_bonds_Å": {"C1–C5": 1.52, "C5–O6": 1.46, "C5–C7": 1.5, "C7–C9": 1.41, "C9–C10": 1.5, "C9–O14": 1.39}, "bader_charge_e": -1.6, "bader_charges_e": {"C1": 0.03, "C5": 0.35, "O6": -1.27, "C7": -0.08, "C9": 0.46, "C10": 0.02, "O14": -1.3}, "work_function_eV": {"clean": 4.95, "with_it": 4.73}, "d_band_centre_of_the_bonded_atoms_when_clean_eV": -2.11, "largest_move_of_a_slab_atom_Å": 0.19, "poses_and_their_eV_above_it_on_the_structures_mesh": [["C to 1 Ir (×3); O to 1 Si (×2)", 0.0], ["O to 1 Si (×2)", 0.11], ["C to 1 Ir (×2); O to 1 Si (×2)", 0.16], ["C to 1 Ir and 1 Si; O to 1 Si (×2)", 0.2], ["C to 1 Ir and 1 Si; O to 1 Si (×2); C to 1 Ir (×2)", 0.27]], "structure_Å": "C1 0.00 0.00 2.35; H2 0.00 1.08 2.15; H3 1.03 -0.39 2.29; H4 -0.35 -0.17 3.39; C5 -0.91 -0.74 1.39; O6 -0.85 -2.17 1.70; C7 -2.35 -0.33 1.53; H8 -2.97 -1.18 1.82; C9 -2.96 0.91 1.84; C10 -4.20 0.93 2.69; H11 -4.72 -0.04 2.72; H12 -4.89 1.73 2.38; H13 -3.87 1.16 3.72; O14 -2.38 2.17 1.75; Ir(s) -0.44 -0.58 -0.73; Si(s) -0.66 -2.86 0.18; Ir(s) -3.08 0.39 -0.53; Si(s) -2.77 2.74 0.17"}, "run_times": ["a search for a fragment's poses with the learned potential PET-MAD (110 atoms): 2,008 s on 16 vCPUs (Intel Xeon).", "relaxations with a learned potential, and not DFT (110 atoms): 32 s on one shared H100.", "rev-vdW-DF2 relaxation of a slab, 6 runs (96 to 110 atoms): 55 to 549 s each on 16 vCPUs (AMD EPYC, Intel Xeon).", "rev-vdW-DF2 single point on a slab, with a search for lower electronic states, 3 runs (96 to 110 atoms): 29 to 403 s each on 16 vCPUs (AMD EPYC, Intel Xeon).", "r²SCAN+rVV10 single point on a slab, with a search for lower electronic states, 2 runs (96 to 110 atoms): 116 to 281 s each on 16 vCPUs (AMD EPYC).", "optB88-vdW single point on a slab, with a search for lower electronic states, 2 runs (96 to 110 atoms): 31 to 49 s each on 16 vCPUs (AMD EPYC).", "RPBE single point on a slab, with a search for lower electronic states, 2 runs (96 to 110 atoms): 21 to 79 s each on 16 vCPUs (AMD EPYC, Intel Xeon).", "rev-vdW-DF2 force constants of an adsorbate by finite differences in the DFT code, 3 runs (110 atoms): 573 to 3,490 s each on 16 vCPUs (AMD EPYC, Intel Xeon)."]}